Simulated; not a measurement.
{"formula": "Li2CO3", "space_group": "C2/c", "property": "the electronic and static permittivities, Born charges and optical vibrations at Γ", "method": {"name": "the dielectric response, starting from the crystal as relaxed in HSEsol", "program": "our DFT code", "run_in": "HSEsol", "as_run": ["Our DFT code calculated the response to a field and the vibrations at Γ by perturbation theory in HSEsol, for the relaxed crystal. The force constants come from a coarser k-mesh than usual, and are corrected by the change that r²SCAN shows between the two."], "by_quantity": ["birefringence: HSEsol, of the electrons alone, at long wavelengths; in size", "refractive index: HSEsol, of the electrons alone, at long wavelengths"], "in_general": "Perturbation theory gives the electronic permittivity and, except in most magnets, the Born charges. Where it can't take the ground state's functional, another stands in. Harmonic vibrations give the ions' part. Against measurements, r²SCAN's electronic permittivity was typically 5% off (HSE06's 2%), at worst 31% high or 66% low, and the top frequency 3%. Across 120 crystals, r²SCAN's static permittivity was typically 4% off below 20, and 21% above. Our DFT code gives the electrons' response and force constants. A repeat uses VASP. Our own scripts take slopes where runs give only forces or Berry phases, impose symmetry and sum rules, find the modes, and apply Gonze and Lee's formulas."}, "notes": ["Our DFT code calculated the response to a field and the vibrations at Γ by perturbation theory in HSEsol, for the relaxed crystal. The force constants come from a coarser k-mesh than usual, and are corrected by the change that r²SCAN shows between the two."], "values": {"electronic_permittivity": 2.31, "static_permittivity": 5.3, "refractive_index": 1.52, "birefringence": 0.137, "lowest_optical_vibration_at_Γ_in_cm⁻¹": 97, "highest_vibration_at_Γ_without_the_longitudinal_shift_in_cm⁻¹": 1547, "highest_vibration_at_Γ_with_the_longitudinal_shift_in_cm⁻¹": 1686}, "structure": {"cell": {"a": 8.258, "b": 4.939, "c": 6.122, "beta": 114.27}, "sites": [["Li", "8f", 0.1971, 0.0523, 0.3368], ["C", "4e", 0, 0.5658, 0.25], ["O", "4e", 0, 0.8216, 0.25], ["O", "8f", 0.1468, 0.4354, 0.3135]], "relaxed_in": "HSEsol", "starting_structure": "a measured one from the Crystallography Open Database"}, "notes_on_the_results": {"notes": ["Electronic permittivity ε∞, with the ions held: 2.45 along b, and from 2.04 to 2.45 in the plane of a and c, with a mean of 2.31. Well below the gap and above the vibrations, the mean gives a refractive index of 1.520, and the birefringence is 0.137.", "Born charges in e, as means over directions: Li +1.06, C +2.12 (principal values +0.52, +2.90 and +2.95), O1 −1.39 (principal values −2.31, −1.15 and −0.71), O2 −1.42 (principal values −2.35, −1.05 and −0.88).", "Static permittivity, with the ions free and the cell held: 4.80 along b, and from 4.92 to 6.07 in the plane of a and c, with a mean of 5.26. Of the 2.95 that the ions add to the mean, 0.67 comes from the vibration at 355 cm⁻¹ (kinetic energy 67% Li and 30% O), 0.57 from that at 139 cm⁻¹ (87% O and 13% Li) and 0.38 from that at 511 cm⁻¹ (83% Li and 15% O). The polar vibrations' mean frequency, weighted by what each adds and taken over inverse squares, is 263 cm⁻¹.", "Optical vibrations at Γ, without the longitudinal shift, run from 97 to 1547 cm⁻¹, and number 33. The lowest one's kinetic energy is 80% O and 12% C, and the highest one's 72% C and 28% O. With the field that a long polar wave brings, the highest frequency in any direction is 1686 cm⁻¹."]}, "run_times": {"this_calculation": ["Our DFT code, HSEsol DFPT Γ-point phonons with their ground state (12 atoms, 60 k-points): 9.2 min on 16 vCPUs (AMD EPYC).", "Our DFT code, r²SCAN DFPT Γ-point phonons with their ground state, 2 runs (12 atoms): 30 s (60 k-points) and 55 s (72 k-points) on 16 vCPUs (AMD EPYC).", "Our DFT code, HSEsol single point (12 atoms, 24 k-points): 13 s on 16 vCPUs (AMD EPYC).", "Our DFT code, HSEsol DFPT permittivity and Born charges with their ground state (12 atoms, 24 k-points, 64-point k-mesh for the field's response in a reduced basis, 3×3×3 k-mesh for the exact exchange in that response): 13 min on 32 vCPUs (Intel Xeon).", "Together these used 9.7 vCPU-hours."]}}